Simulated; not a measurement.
{"formula": "Sr2Cu2CoO2S2", "space_group": "I4/mmm", "property": "magnetic ordering temperature, exchange couplings and magnons", "method": {"name": "r²SCAN fit to collinear orders' energies, with a classical Monte Carlo", "program": "The DFT code and UppASD 6.0.2", "known_error": "On insulators in our tests, it came within a quarter of the measured ordering temperature for 8 of 17, and was mostly too high."}, "notes": ["Those differ slightly, which adds to the error of any difference between the runs, and can by itself fail a check.", "The couplings are from the energies of collinear orders, with the relaxed crystal held. 14 runs were made, in cells of up to 36 atoms. The k-meshes have 16 to 36 points. The order's distortion, which is averaged out of the structure, is left out of these runs too. It lowers the calculated order, so the model can understate that order's stability and its ordering temperature.", "The Curie–Weiss temperature is much rougher than an ordering temperature, and can have the wrong sign where couplings compete.", "With the same couplings, quantum spins S would have mean-field and Curie–Weiss temperatures (S + 1)/S times as large as these classical ones.", "The remaining notes are on the crystal's structure and ground state.", "r²SCAN can choose the wrong magnetic order, or give one to a crystal that really has none.", "r²SCAN puts the magnetic metals Cr, Fe and Co too low in energy beside many of their compounds, so this crystal's energy above the hull may be too high."], "caution": "Some of these results are doubtful; see the notes after them.", "values": {"neel_temperature_K": null}, "structure": {"cell": {"a": 3.94, "c": 18.192}, "sites": [["Sr", "4e", 0, 0, 0.4076], ["Cu", "4d", 0, 0.5, 0.25], ["Co", "2a", 0, 0, 0], ["O", "4c", 0, 0.5, 0], ["S", "4e", 0, 0, 0.174]], "relaxed_in": "r²SCAN", "starting_structure": "a measured one from the Crystallography Open Database"}, "measured": ["The measured magnetic order of its Co atoms is antiferromagnetic, by neutron diffraction, on a powder, at low temperature (quoted by Okada et al., arXiv:cond-mat/0402034, 2004).", "The measured Néel temperature of its Co atoms is 190 K, by neutron diffraction, on a powder (quoted by Okada et al., arXiv:cond-mat/0402034, 2004).", "A real order can be non-collinear, or repeat over a longer distance than any of the few arrangements that are calculated."], "ground_state": {"method": "r²SCAN", "program": "dft", "energy_above_hull_meV_per_atom": 65, "magnetic_order": "antiferromagnetic"}, "notes_on_the_results": {"notes": ["The fit is too poor for any of the figures below to be given as a value. Such a misfit comes from couplings of more than two spins, from orbitals that are filled differently in different orders, or from longer couplings than could be fitted.", "They are fitted to E = −Σ J e·e over pairs of unit vectors, so a positive J favours parallel spins. There are 4 couplings, out to 9.5 Å, which take in those of longer bonds. Of the couplings, 1 is too small to tell from none, and taken as none. The fit misses the energies by 59 meV per spin, where those energies span 530 meV per spin. The spins are Co 2.5 μB, by the orders' net moments.", "The chief couplings in meV, each with the first atom's number of such neighbours and how their spins lie: Co–Co −69.0 (4 at 3.94 Å, opposed), +98.7 (4 at 5.57 Å, parallel), −63.9 (4 at 7.88 Å, parallel).", "All of one atom's couplings add up to: Co +415 meV. In such a sum each counts as positive where it favours this order. In the model, parallel spins lie 276 meV per spin above this order, with the structure held.", "In the model this order is stable against every small turn, so no spiral, canting or other order lies lower.", "In a classical Monte Carlo (UppASD) it orders at 323 K, against 1610 K in mean field. In one direction its order has next to no stiffness, since its layers or chains are hardly coupled or since couplings cancel, and a lone layer or chain of such spins never quite orders. So the Monte Carlo's figure is only an estimate: the temperature at which the order spreads across the finite sample that was simulated, or across one of its layers. Whether and where the real crystal orders would depend on its anisotropy and on quantum fluctuations, which are left out. Couplings that oppose this order cancel 38% of those that favour it. The Monte Carlo's figure is sensitive to errors in that share. The Curie–Weiss temperature is −529 K.", "Magnons, by UppASD's linear spin-wave theory without anisotropy: their band is 840 meV wide, and long waves travel at 37 km/s in the fastest direction. The long waves' speed in the slowest direction couldn't be settled. But the long waves depend too much on distant couplings for that to be given as a value.", "The remaining notes are on the crystal's structure and ground state.", "In its magnetic order, a distortion strains the crystal by up to 0.9%, which is averaged out in the structure that is given.", "Without a U, the gap in r²SCAN of a compound with moments on an open d shell can be several times too narrow."]}, "run_times": {"this_property": ["r²SCAN single point, 4 runs (spin-polarised): from 37 s (18 atoms, 36 k-points) to 59 s (36 atoms, 16 k-points) on 4 vCPUs, summing to 2.9 min.", "r²SCAN single point, 5 runs (36 atoms, spin-polarised): from 14 s to 41 s (both of those: 16 k-points) on 16 vCPUs (AMD EPYC), summing to 2.1 min.", "r²SCAN single point, 4 runs (spin-polarised): from 29 s to 4.9 min (both of those: 18 atoms, 32 k-points) on 4 vCPUs, summing to 11 min.", "r²SCAN single point (36 atoms, 24 k-points, spin-polarised): 36 s on 16 vCPUs (AMD EPYC).", "UppASD, classical Heisenberg Monte Carlo temperature scan with the model's ground state and spin waves (2 spins and 12 couplings per cell, supercells of some thousands of spins): 31 s on 16 vCPUs (AMD EPYC).", "Together these used 1.8 vCPU-hours."]}}